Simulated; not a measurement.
{"formula": "MnGeSe4", "space_group": "P2/m", "property": "magnetic ground state among collinear orders", "method": {"name": "r²SCAN+rVV10", "program": "dft", "known_error": "On metals of V to Ni other than oxides and halides in our tests, it told rightly whether a magnet has a net moment or is an antiferromagnet in 82 of 96, made strong magnets' net moments 14% too large on average, and gave moments to 13 of 22 that have no magnetic order. Its competing phases and elements may have used one too. Put on one zero, their energies agreed within 0.13 meV per atom in nine of ten, but about one magnetic run in fifty ended in another state."}, "notes": ["The moments are spins alone, and a site's is that within a sphere whose radius is about 0.4 of its atom's shortest bond.", "A label such as Se1 counts that element's sites, in the structure's order.", "Plain r²SCAN's moments in the antiferromagnetic metals that we tested were about right where the measured ones are large, but 1 to 2 μB too high where those are about 2 μB or less. Plain r²SCAN also gives moments, small or large, to many metals that have no magnetic order.", "Without a U, r²SCAN+rVV10 can turn an insulating sulfide or selenide with moments into a metal, as r²SCAN did GaV₄S₈ in our tests, though most such metals had no gap in HSE06 either."], "caution": "Some of these results are doubtful; see the notes after them.", "values": {"magnetic_order": "antiferromagnetic", "kind_of_order_is_decided_in_this_method": true, "net_moment_μB_per_formula_unit": 0.0, "site_moments_μB": {"Mn": [3.15, -3.15], "Se1": [0.04, -0.04], "Se2": [0.12, -0.12]}, "list_of_orders": [{"order": "the ground state's order (spins opposed in none of the Mn–Mn pairs at 3.56 Å, none at 6.23 Å and all at 6.37 Å)", "energy_meV_per_magnetic_atom": -3.4}, {"order": "spins opposed in none of the Mn–Mn pairs at 3.56 Å, none at 6.23 Å and half at 6.37 Å", "energy_meV_per_magnetic_atom": -1.1}, {"order": "parallel spins", "energy_meV_per_magnetic_atom": 0}, {"order": "spins opposed in none of the Mn–Mn pairs at 3.56 Å, all at 6.23 Å and none at 6.37 Å", "energy_meV_per_magnetic_atom": 16.6}, {"order": "spins opposed in all of the Mn–Mn pairs at 3.56 Å, all at 6.23 Å and none at 6.37 Å", "energy_meV_per_magnetic_atom": 30}]}, "structure": {"cell": {"a": 6.25, "b": 3.55, "c": 6.342, "beta": 109.43}, "sites": [["Mn", "1a", 0, 0, 0], ["Ge", "1e", 0.5, 0.5, 0], ["Se", "2m", 0.2406, 0, 0.758], ["Se", "2n", 0.2403, 0.5, 0.2369]], "relaxed_in": "r²SCAN+rVV10", "starting_structure": "a calculated one from the Alexandria database"}, "ground_state": {"method": "r²SCAN+rVV10", "program": "dft", "energy_above_hull_meV_per_atom": 67}, "notes_on_the_results": {"notes": ["By their coarse meshes of k-points, the list's energies can be several meV off.", "Spins are parallel out to 6.25 Å, and opposed in all of the Mn–Mn pairs at 6.34 Å and in none at 7.10 Å. The spins form alternating (001) layers, 6.0 Å apart.", "This is the lowest state found from 15 collinear starts. The list's distances and energies, per Mn, are from rougher runs with fewer k-points, on the structure relaxed from parallel spins. With the two compared states relaxed and with the full k-points, this state lies 4.4 meV per Mn below parallel spins. The list leaves out further states, from +16.6 up."]}}